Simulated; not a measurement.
{"material": "amorphous SiO₂/largely crystalline HfO₂ with an oxide layer of 75% P and 25% Po", "family": "dipole layers between amorphous silica and largely crystalline hafnia", "design": {"dopant": "P", "codopant": "Po", "share": 25}, "added_cations_1e14_per_cm2": {"P": 5.44, "Po": 1.81}, "method": "Learned potentials made this structure. NEP89 quenched the two films, and PET-MAD relaxed them, and then, with every mass set to 25 u, melted the middle of the stack at 5000 K, held it at 3200 K for 4.5 ps, cooled it to 1400 K in 9 ps and then to 100 K, and relaxed it. r²SCAN at 500 eV (PAW, Γ point, dipole correction) then relaxed it for up to 12 steps, towards 0.12 eV/Å. Atoms tagged 0 stayed where the potentials put them, and those tagged 2 moved as one body. The undoped stacks' and crystalline oxides' values were calculated beforehand in the DFT code, with the same PAW files. A threshold shift is the vacuum step of a blank, which is the same stack with a layer of HfO₂, less this stack's. In trials with P alone, no chain of bonds joined the silica to the hafnia in 3 of 16 cells. The shift of such a cell is that of two separate faces with the oxide between them, and not of a bonded gate stack.", "check_against_measurements": "This method missed its check: for six elements, differences between mean shifts were 0.32 V off, where 0.25 was allowed and predicting no change gives 0.44. That supports a large change's direction, and not its size. The other quantities are unchecked. No measured shift was compared for P. No measured shift was compared for Po.", "limits": "There is no silicon channel, gate metal or fixed charge, and the layer was put at the interface by hand. The potentials have no explicit long-range electrostatics. PET-MAD's energies favour large dipoles more than r²SCAN's do, so it probably exaggerates differences between layers. The slab's free faces can set its gap. The melt's height is fixed by an assumed volume for each oxide, which the added thickness mostly repeats.", "note": "This is one small glass. Its step scatters from glass to glass by 0.6 to 1.2 V, depending on the layer, so only the mean of many is a prediction. A state's shares are as the DFT code divides it among the atoms, and another division would give other shares.", "zero_of_the_shifts": "The blank only adds HfO₂ to HfO₂, which should shift nothing, yet its vacuum step lies 0.26 ± 0.05 V from that of the stack with no layer, for an unknown cause. So the zero of these shifts is unsure by about that much, and those from the blank were mostly more negative than the measured ones.", "threshold_shift_of_all_cells_V": {"mean": -1.216, "standard_error": 0.086, "cells": 121, "mean_from_the_stack_with_no_layer": -0.967}, "r2SCAN": {"vacuum_step_hafnia_less_silica_eV": -1.659, "slab_gap_eV": 4.278, "highest_filled_state_shares": {"O": 0.94, "Si": 0.0, "Hf": 0.02, "Po": 0.0, "P": 0.03}, "lowest_empty_state_shares": {"O": 0.4, "Si": 0.0, "Hf": 0.56, "Po": 0.03, "P": 0.0}, "threshold_shift_V": -0.163, "largest_force_left_eV_per_angstrom": 0.088, "dopants": {"P": {"effective_coordination_number": 3.92, "oxygen_bond_angstrom": 1.535, "share_of_its_oxygens_on_Si": 0.09, "share_of_its_oxygens_on_Hf": 0.74}, "Po": {"effective_coordination_number": 3.16, "oxygen_bond_angstrom": 2.031, "share_of_its_oxygens_on_Si": 0.4, "share_of_its_oxygens_on_Hf": 0.2}}, "Si_O_Si_bridges": 45, "oxygens_on_one_Si": 6, "O_O_bonds": 0}, "structure_from_the_learned_potentials": {"cell_angstrom": [10.5, 10.5, 30.0], "elements": "O O Si O O O O O O Si Si Si Si O O Si O Si O O O Si Si O O Si O O Si O O O O Si O Si Si O O Si O O O O O O O O Si O O O Si O O O O Si Si Si Si O Si Si O O O O O Si O O Hf O O Hf O Hf Hf O O O Hf Hf O O Hf O Hf O Hf O O O Hf O Hf O O O O O Hf O O O O O O O O O O O O O O O O Hf O O Hf Hf O O O Hf O O Hf Hf O O O Hf O O Hf Hf O Hf Hf Hf O O Po O P O O O O Po O O O P P P O O O O O P O O O P O", "tags": "110010010100100011101110111010101001111001101001011001010110000100111010212121212121211122222212111112212222111211112111111211222211222212212122111111111111111111111111111", "positions_angstrom": [[10.4, 2.706, 12.14], [4.477, 8.318, 9.817], [0.344, 5.976, 6.085], [9.718, 9.804, 5.273], [3.677, 4.348, 9.926], [4.152, 6.838, 7.772], [7.251, 0.693, 5.158], [8.668, 4.417, 11.19], [0.529, 8.757, 7.392], [6.648, 9.402, 12.494], [0.458, 9.596, 8.764], [3.5, 6.407, 6.344], [8.735, 3.986, 15.745], [6.832, 5.11, 6.635], [0.654, 3.058, 7.816], [5.507, 4.121, 6.503], [6.901, 0.124, 9.599], [9.109, 8.328, 10.988], [8.021, 5.759, 8.929], [6.113, 8.684, 7.777], [1.608, 2.386, 10.172], [5.174, 3.808, 9.634], [7.722, 5.504, 10.466], [4.323, 5.068, 5.888], [0.074, 7.996, 11.658], [1.555, 7.955, 10.973], [1.847, 6.411, 10.466], [5.189, 3.599, 8.011], [0.487, 2.103, 9.076], [5.562, 2.706, 5.631], [9.086, 2.9, 16.914], [8.28, 10.356, 7.361], [5.948, 0.275, 11.979], [6.818, 10.139, 8.044], [4.544, 0.043, 5.241], [1.497, 2.755, 11.758], [2.92, 5.287, 11.01], [5.619, 8.215, 12.154], [9.55, 9.103, 9.591], [5.759, 1.071, 5.794], [3.595, 9.379, 7.392], [4.111, 6.206, 11.631], [5.497, 2.334, 10.266], [9.48, 6.137, 7.014], [2.109, 4.25, 11.97], [8.721, 3.647, 7.365], [3.735, 7.748, 5.382], [1.604, 9.026, 9.741], [0.486, 8.895, 5.758], [9.53, 2.335, 9.718], [8.156, 6.975, 11.022], [1.92, 6.02, 6.562], [4.563, 8.34, 8.196], [7.802, 1.937, 11.502], [1.916, 9.595, 5.313], [6.215, 4.865, 10.364], [0.292, 7.362, 5.188], [4.28, 7.804, 11.368], [6.539, 1.204, 10.779], [8.717, 0.44, 5.889], [3.476, 9.358, 5.763], [0.119, 4.393, 5.606], [10.071, 3.192, 6.6], [9.089, 2.854, 11.189], [9.642, 1.796, 5.888], [0.574, 0.648, 8.388], [2.843, 8.413, 11.866], [2.362, 1.544, 12.403], [10.208, 4.393, 15.176], [8.234, 5.179, 7.502], [8.155, 9.291, 11.902], [5.866, 0.78, 7.391], [6.616, 5.83, 23.316], [4.877, 9.403, 18.988], [4.867, 6.944, 23.025], [4.982, 5.149, 20.598], [6.615, 4.458, 24.788], [1.298, 1.609, 20.191], [1.369, 3.167, 24.416], [2.702, 1.017, 18.441], [3.118, 4.458, 24.787], [1.375, 6.965, 19.616], [8.368, 8.417, 24.412], [8.024, 1.323, 17.584], [1.37, 9.672, 22.829], [10.275, 0.377, 21.128], [8.585, 3.803, 20.836], [9.624, 7.064, 18.38], [3.116, 5.83, 23.313], [3.117, 9.708, 24.788], [10.117, 0.584, 23.312], [10.117, 4.46, 24.789], [3.118, 2.017, 24.842], [6.618, 7.267, 24.841], [1.387, 8.969, 20.795], [1.369, 4.422, 22.832], [8.373, 6.716, 20.018], [9.906, 5.599, 21.161], [2.41, 3.244, 19.739], [1.111, 7.143, 16.99], [0.727, 5.062, 18.406], [8.366, 4.422, 22.833], [8.368, 3.166, 24.415], [6.854, 6.585, 18.123], [10.117, 2.019, 24.84], [3.116, 7.266, 24.838], [4.867, 1.695, 23.025], [10.117, 7.27, 24.84], [4.902, 6.939, 19.717], [5.18, 1.512, 19.798], [7.562, 3.382, 14.826], [8.366, 9.672, 22.828], [6.849, 5.703, 21.225], [6.808, 0.484, 21.199], [7.763, 2.098, 19.582], [3.107, 8.246, 21.233], [8.367, 6.946, 23.024], [3.083, 5.474, 21.228], [6.105, 2.012, 17.311], [4.197, 2.453, 18.297], [9.827, 8.25, 20.729], [6.526, 3.06, 21.317], [5.687, 2.979, 15.447], [6.617, 0.581, 23.315], [6.193, 7.051, 15.91], [2.58, 0.402, 21.116], [10.116, 9.71, 24.781], [1.368, 8.417, 24.412], [4.867, 9.668, 22.831], [1.369, 1.698, 23.025], [8.576, 9.784, 20.576], [1.325, 4.81, 20.509], [4.868, 4.42, 22.83], [6.618, 2.017, 24.841], [6.618, 9.708, 24.787], [4.868, 8.414, 24.414], [10.494, 3.125, 20.714], [8.367, 1.698, 23.024], [3.117, 0.581, 23.316], [5.236, 7.93, 17.709], [1.367, 6.947, 23.023], [4.964, 8.661, 20.745], [10.116, 5.832, 23.316], [4.868, 3.166, 24.414], [7.126, 8.304, 20.541], [4.407, 2.928, 13.895], [3.128, 1.423, 14.29], [5.898, 4.69, 16.57], [6.491, 1.813, 20.445], [8.367, 10.23, 18.699], [5.676, 0.941, 14.857], [5.63, 9.495, 16.403], [7.799, 0.189, 15.934], [1.237, 3.622, 16.321], [1.323, 9.557, 18.821], [3.669, 2.7, 16.384], [0.342, 1.253, 18.322], [1.462, 0.252, 17.827], [0.557, 6.607, 18.346], [2.456, 6.835, 16.114], [8.236, 5.475, 16.296], [1.545, 0.014, 16.377], [8.327, 4.822, 19.293], [4.852, 4.142, 18.996], [2.374, 5.291, 15.817], [6.454, 10.223, 15.363], [1.522, 2.641, 14.58], [6.776, 9.353, 14.125], [2.522, 7.662, 14.923], [6.806, 5.916, 16.691], [3.56, 7.035, 17.182]]}, "structure_after_r2SCAN": {"cell_angstrom": [10.5, 10.5, 30.0], "elements": "O O Si O O O O O O Si Si Si Si O O Si O Si O O O Si Si O O Si O O Si O O O O Si O Si Si O O Si O O O O O O O O Si O O O Si O O O O Si Si Si Si O Si Si O O O O O Si O O Hf O O Hf O Hf Hf O O O Hf Hf O O Hf O Hf O Hf O O O Hf O Hf O O O O O Hf O O O O O O O O O O O O O O O O Hf O O Hf Hf O O O Hf O O Hf Hf O O O Hf O O Hf Hf O Hf Hf Hf O O Po O P O O O O Po O O O P P P O O O O O P O O O P O", "tags": "110010010100100011101110111010101001111001101001011001010110000100111010212121212121211122222212111112212222111211112111111211222211222212212122111111111111111111111111111", "positions_angstrom": [[10.425, 2.737, 12.147], [4.502, 8.336, 9.828], [0.344, 5.976, 6.085], [9.718, 9.804, 5.273], [3.695, 4.394, 9.926], [4.152, 6.838, 7.772], [7.251, 0.693, 5.158], [8.667, 4.433, 11.204], [0.529, 8.757, 7.392], [6.644, 9.491, 12.542], [0.458, 9.596, 8.764], [3.5, 6.407, 6.344], [8.876, 4.268, 15.887], [6.832, 5.11, 6.635], [0.654, 3.058, 7.816], [5.507, 4.121, 6.503], [6.906, 0.136, 9.6], [9.11, 8.355, 11.01], [8.052, 5.745, 8.938], [6.113, 8.684, 7.777], [1.63, 2.371, 10.185], [5.186, 3.841, 9.628], [7.73, 5.524, 10.472], [4.323, 5.068, 5.888], [0.083, 8.037, 11.671], [1.564, 7.997, 10.979], [1.87, 6.466, 10.45], [5.189, 3.599, 8.011], [0.509, 2.102, 9.076], [5.562, 2.706, 5.631], [9.217, 3.142, 17.017], [8.28, 10.356, 7.361], [5.942, 0.341, 11.978], [6.818, 10.139, 8.044], [4.544, 0.043, 5.241], [1.518, 2.817, 11.752], [2.944, 5.349, 10.999], [5.596, 8.303, 12.24], [9.549, 9.123, 9.608], [5.759, 1.071, 5.794], [3.595, 9.379, 7.392], [4.129, 6.262, 11.643], [5.523, 2.375, 10.267], [9.48, 6.137, 7.014], [2.105, 4.321, 11.941], [8.721, 3.647, 7.365], [3.735, 7.748, 5.382], [1.611, 9.054, 9.743], [0.486, 8.895, 5.758], [9.56, 2.367, 9.724], [8.168, 6.996, 11.021], [1.92, 6.02, 6.562], [4.563, 8.34, 8.196], [7.836, 1.939, 11.492], [1.916, 9.595, 5.313], [6.22, 4.903, 10.358], [0.292, 7.362, 5.188], [4.294, 7.865, 11.39], [6.556, 1.235, 10.764], [8.717, 0.44, 5.889], [3.476, 9.358, 5.763], [0.119, 4.393, 5.606], [10.071, 3.192, 6.6], [9.111, 2.876, 11.192], [9.642, 1.796, 5.888], [0.574, 0.648, 8.388], [2.846, 8.46, 11.876], [2.424, 1.705, 12.505], [10.345, 4.691, 15.326], [8.234, 5.179, 7.502], [8.144, 9.303, 11.942], [5.866, 0.78, 7.391], [6.755, 6.158, 23.435], [5.087, 9.736, 19.09], [5.006, 7.272, 23.144], [5.115, 5.489, 20.71], [6.754, 4.785, 24.907], [1.427, 1.931, 20.313], [1.508, 3.495, 24.535], [2.857, 1.356, 18.551], [3.257, 4.786, 24.906], [1.508, 7.282, 19.739], [8.506, 8.745, 24.531], [8.131, 1.579, 17.662], [1.509, 10.0, 22.948], [10.407, 0.706, 21.245], [8.722, 4.113, 20.961], [9.762, 7.383, 18.514], [3.255, 6.158, 23.433], [3.256, 10.035, 24.907], [10.256, 0.912, 23.431], [10.256, 4.788, 24.908], [3.256, 2.345, 24.962], [6.756, 7.594, 24.96], [1.534, 9.288, 20.918], [1.508, 4.749, 22.951], [8.513, 7.031, 20.154], [10.035, 5.919, 21.284], [2.54, 3.572, 19.865], [1.249, 7.462, 17.123], [0.858, 5.373, 18.519], [8.504, 4.75, 22.952], [8.506, 3.494, 24.535], [6.98, 6.871, 18.279], [10.256, 2.346, 24.959], [3.255, 7.594, 24.958], [5.006, 2.023, 23.145], [10.256, 7.597, 24.959], [5.04, 7.276, 19.838], [5.343, 1.833, 19.891], [7.691, 3.71, 14.951], [8.504, 9.999, 22.947], [6.993, 6.013, 21.341], [6.948, 0.806, 21.312], [7.908, 2.401, 19.674], [3.258, 8.588, 21.343], [8.506, 7.274, 23.144], [3.22, 5.797, 21.346], [6.251, 2.339, 17.388], [4.349, 2.788, 18.404], [9.962, 8.578, 20.85], [6.673, 3.361, 21.433], [5.794, 3.314, 15.527], [6.756, 0.909, 23.435], [6.457, 7.418, 16.056], [2.718, 0.738, 21.232], [10.255, 10.038, 24.901], [1.507, 8.745, 24.531], [5.006, 9.996, 22.95], [1.508, 2.026, 23.144], [8.716, 10.107, 20.702], [1.467, 5.126, 20.635], [5.007, 4.747, 22.949], [6.757, 2.344, 24.961], [6.757, 10.036, 24.906], [5.007, 8.742, 24.534], [10.638, 3.446, 20.85], [8.506, 2.025, 23.144], [3.256, 0.909, 23.435], [5.388, 8.259, 17.804], [1.506, 7.274, 23.143], [5.119, 8.999, 20.855], [10.255, 6.16, 23.435], [5.007, 3.494, 24.533], [7.274, 8.623, 20.687], [4.518, 3.266, 13.959], [3.254, 1.755, 14.341], [6.012, 5.054, 16.645], [6.647, 2.13, 20.546], [8.472, 10.518, 18.811], [5.798, 1.269, 14.907], [5.622, 9.812, 16.429], [7.852, 0.411, 16.025], [1.394, 3.944, 16.411], [1.491, 9.893, 18.945], [3.834, 3.058, 16.499], [0.486, 1.568, 18.438], [1.622, 0.584, 17.948], [0.69, 6.917, 18.474], [2.573, 7.16, 16.222], [8.392, 5.739, 16.496], [1.711, 0.358, 16.496], [8.483, 5.129, 19.423], [4.989, 4.473, 19.117], [2.526, 5.605, 15.982], [6.506, 10.505, 15.408], [1.696, 2.988, 14.687], [6.793, 9.61, 14.174], [2.586, 7.965, 15.014], [6.97, 6.231, 16.836], [3.702, 7.404, 17.255]]}, "run_times": ["melt and quench of 2 cells with the learned potential PET-MAD, 64 runs (171 atoms): 2,550 to 6,141 s each on 4 vCPUs (AMD EPYC, Intel Xeon).", "r²SCAN relaxation, 126 runs (171 atoms): 370 to 3,231 s each on 16 vCPUs (AMD EPYC, Intel Xeon).", "HSE06 single point, 4 runs (171 atoms): 713 to 1,000 s each on 16 vCPUs (AMD EPYC)."]}